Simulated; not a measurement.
{"formula": "BaSrMgP2", "space_group": "Cmc2_1", "property": "Raman spectrum", "method": {"name": "harmonic modes at Γ, from force constants by displacements in r²SCAN+rVV10, and Born charges and Raman tensors by perturbation theory in r²SCAN, with Placzek's formula for a powder's areas at 532 nm and 300 K, off resonance", "program": "The DFT code, with our own scripts for the modes, their symmetries and their areas", "known_error": "In our tests on 40 insulators, half of 110 measured Raman lines were met within 1.4%, and nine in ten within 7%; the line of largest area was the one that is measured strongest in 8 of 10 crystals (whose spectra we took from memory), and no efficiency was set against a measured one."}, "notes": ["Strongest means of largest area. Widths aren't calculated, and a narrow line may stand taller.", "Only a few kinds of bond are examined in naming a mode's motion, so it may also stretch others.", "Stability away from Γ wasn't calculated.", "The remaining notes are on the crystal's structure and ground state.", "The gap in r²SCAN+rVV10 is typically 20 to 30% too narrow, by our tests."], "caution": "Some of these results are doubtful; see the notes after them.", "structure": {"cell": {"a": 4.42, "b": 17.107, "c": 7.478}, "sites": [["Ba", "4a", 0, 0.203, 0], ["Sr", "4a", 0, 0.0341, 0.3181], ["Mg", "4a", 0, 0.4084, 0.1675], ["P", "4a", 0, 0.1631, 0.5862], ["P", "4a", 0, 0.445, 0.5211]], "relaxed_in": "r²SCAN+rVV10", "starting_structure": "a calculated one from the Open Quantum Materials Database"}, "values": {"lines_allowed_by_symmetry": 27, "strongest_line_cm-1": 99, "strongest_line_percent_of_area": 14, "strongest_line_efficiency_1e-9_per_cm_per_sr": 300, "total_efficiency_1e-9_per_cm_per_sr": 2200, "lines": [{"frequency_cm-1": 66, "symmetry": "A2", "area_percent_of_strongest": 17, "kinetic_energy_and_motion": "Ba 98%"}, {"frequency_cm-1": 74, "symmetry": "B1", "area_percent_of_strongest": 29, "kinetic_energy_and_motion": "Ba 51%, Sr 39%"}, {"frequency_cm-1": 76, "symmetry": "A1", "area_percent_of_strongest": 18, "kinetic_energy_and_motion": "Ba 81%"}, {"frequency_cm-1": 85, "symmetry": "B2", "area_percent_of_strongest": "<1", "kinetic_energy_and_motion": "Ba 84%"}, {"frequency_cm-1": 91, "symmetry": "A1", "area_percent_of_strongest": 51, "kinetic_energy_and_motion": "Sr 47%, Ba 44%"}, {"frequency_cm-1": 99, "symmetry": "A1", "area_percent_of_strongest": 100, "kinetic_energy_and_motion": "Sr 74%, Ba 16%"}, {"frequency_cm-1": 113, "symmetry": "A2", "area_percent_of_strongest": 25, "kinetic_energy_and_motion": "Sr 98%"}, {"frequency_cm-1": 123, "symmetry": "B2", "area_percent_of_strongest": 1, "kinetic_energy_and_motion": "Ba 48%, Sr 43%"}, {"frequency_cm-1": 137, "symmetry": "B2", "area_percent_of_strongest": 9, "kinetic_energy_and_motion": "Sr 52%, Mg 22%"}, {"frequency_cm-1": 150, "symmetry": "B2", "area_percent_of_strongest": 37, "kinetic_energy_and_motion": "P 58%, Sr 23%"}, {"frequency_cm-1": 162, "symmetry": "A1", "area_percent_of_strongest": 54, "kinetic_energy_and_motion": "P 54%, Sr 20%"}, {"frequency_cm-1": 163, "symmetry": "A2", "area_percent_of_strongest": 48, "kinetic_energy_and_motion": "P 63%, Mg 34%"}, {"frequency_cm-1": 172, "symmetry": "B1", "area_percent_of_strongest": 17, "kinetic_energy_and_motion": "P 50%, Mg 24%, Sr 22%"}, {"frequency_cm-1": 179, "symmetry": "A1", "area_percent_of_strongest": 58, "kinetic_energy_and_motion": "Mg 58%, P 30%"}, {"frequency_cm-1": 202, "symmetry": "A2", "area_percent_of_strongest": 24, "kinetic_energy_and_motion": "P 99%"}, {"frequency_cm-1": 202, "symmetry": "B2", "area_percent_of_strongest": 12, "kinetic_energy_and_motion": "P 38%, Sr 35%, Mg 26%"}, {"frequency_cm-1": 203, "symmetry": "A1", "area_percent_of_strongest": 47, "kinetic_energy_and_motion": "P 91%"}, {"frequency_cm-1": 209, "symmetry": "B1", "area_percent_of_strongest": 7, "kinetic_energy_and_motion": "P 88%"}, {"frequency_cm-1": 230, "symmetry": "A1", "area_percent_of_strongest": 25, "kinetic_energy_and_motion": "P 65%, Mg 31%; stretches Mg–P"}, {"frequency_cm-1": 242, "symmetry": "B2", "area_percent_of_strongest": 5, "kinetic_energy_and_motion": "P 90%"}, {"frequency_cm-1": 244, "symmetry": "A1", "area_percent_of_strongest": 7, "kinetic_energy_and_motion": "P 78%, Mg 22%"}, {"frequency_cm-1": 251, "symmetry": "B2", "area_percent_of_strongest": 9, "kinetic_energy_and_motion": "P 53%, Mg 38%; stretches Mg–P"}, {"frequency_cm-1": 261, "symmetry": "B2", "area_percent_of_strongest": 34, "kinetic_energy_and_motion": "P 97%"}, {"frequency_cm-1": 281, "symmetry": "B2", "area_percent_of_strongest": 8, "kinetic_energy_and_motion": "Mg 79%, P 20%; stretches Mg–P"}, {"frequency_cm-1": 301, "symmetry": "A1", "area_percent_of_strongest": 85, "kinetic_energy_and_motion": "Mg 55%, P 40%; stretches Mg–P"}, {"frequency_cm-1": 312, "symmetry": "B1", "area_percent_of_strongest": 8, "kinetic_energy_and_motion": "Mg 64%, P 35%; stretches Mg–P"}, {"frequency_cm-1": 312, "symmetry": "A2", "area_percent_of_strongest": "<1", "kinetic_energy_and_motion": "Mg 64%, P 35%; stretches Mg–P"}], "optical_modes_by_where_symmetry_allows_them": {"Raman": "5A2", "Raman and infrared": "9A1 + 4B1 + 9B2"}, "mean_electronic_permittivity": 7.21}, "ground_state": {"method": "r²SCAN+rVV10", "program": "dft", "energy_above_hull_meV_per_atom": 0, "magnetic_order": "none"}, "notes_on_the_results": {"notes": ["The line at 301 cm⁻¹ is 85% as strong as the strongest, so a small error could make them change places.", "In the vibration at 99 cm⁻¹, with the largest move of an atom taken as 0.1 Å, the first-order changes of length include −0.02 to +0.05 Å for Mg–P (2.60 to 2.74 Å long, and changing most at 2.72), −0.03 to +0.02 Å for Sr–P (2.98 to 3.15 Å long, and changing most at 3.08) and −0.04 to +0.03 Å for Ba–P (3.17 to 3.36 Å long, and changing most at 3.36).", "For the three strongest lines, the sites with at least 15% of the kinetic energy are: Sr (74%) and Ba (16%) in the A1 line at 99 cm⁻¹; Mg (55%) and P1 (34%) in the A1 line at 301 cm⁻¹; Mg (58%) and P1 (17%) in the A1 line at 179 cm⁻¹. An element's sites are numbered in the structure's order.", "With a least direct gap of only 1.49 eV in r²SCAN+rVV10, the Raman strengths are rough, and in our test a gap of 1.2 eV gave ZnO the wrong strongest line. They grow fast as a gap narrows, so any error in the gap shows in them, and a laser of 2.33 eV that is near the real gap, or above it, gives other strengths, by resonance.", "Polar modes are given at their transverse frequencies, with only the Raman area that is scattered within about 15 cm⁻¹ of those. Their longitudinal and oblique waves scatter at other frequencies, up to 357 cm⁻¹, and are left out of the lines, the total and the shares."]}, "run_times": {"this_property": ["r²SCAN+rVV10 finite-difference Γ-point phonons with their ground state (10 atoms, 120 k-points): 1.9 min on 16 vCPUs (AMD EPYC).", "r²SCAN DFPT permittivity and Born charges with their ground state (10 atoms, 120 k-points, further k-points of its own for the field's response): 39 s on 16 vCPUs (AMD EPYC).", "r²SCAN DFPT Raman tensors and χ⁽²⁾ with their ground state (10 atoms, 75 k-points, 726-point k-mesh for the density and further k-points of its own for the field's response): 2.7 min on 16 vCPUs (AMD EPYC).", "Together these used 85 vCPU-minutes."]}}